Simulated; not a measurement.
{"formula": "MnNi", "space_group": "Pm-3m", "property": "relaxed structure and ground state", "method": {"name": "r²SCAN0", "program": "dft", "in_general": "The crystal is relaxed with density functional theory in a plane-wave PAW code, using r²SCAN0, a hybrid of r²SCAN with a quarter of exact exchange, with spin. DFT starts from a learned potential's guess (PET-MAD or PET-OMat) where that lies near the starting structure, and from the starting structure too where the guess goes far. A few collinear magnetic orders are tried wherever a moment survives, and the relaxation keeps the starting symmetry unless such an order lowers it. All this is at 0 K, for perfectly ordered crystals, without zero-point energy, spin–orbit coupling, a Hubbard U or long-range dispersion forces. Here r²SCAN relaxes each crystal first and searches its magnetic orders. r²SCAN0 then relaxes it again on a coarser k-mesh, and its energy is corrected to the usual mesh by the change that r²SCAN shows between the two. In HSE06, where we tested it, that leaves an error of about 2 meV per atom in an insulator, and up to 20 in a metal. Where both functionals give a crystal no moments and a gap of over 0.15 eV, and r²SCAN shows that the coarser mesh displaces its structure, that is corrected in the same way.", "caveats": ["Elemental Ni's magnetic order and energy are in doubt, since its d orbitals have several states. In our tests in HSE06, a ferromagnet of lower symmetry lay 0.05 eV per atom below the cubic one that was compared.", "In a magnetic alloy or element, r²SCAN0 has several states of the d orbitals, and one of lower symmetry may lie below this one. In our tests in HSE06 one did in four of eight such metals, by 0.04 to 0.21 eV per atom. Opposed spins can themselves lower the symmetry and reach such a state, so the difference between the two orders may be off by as much."]}, "notes": ["In a magnetic alloy or element, r²SCAN0 has several states of the d orbitals, and one of lower symmetry may lie below this one. In our tests in HSE06 one did in four of eight such metals, by 0.04 to 0.21 eV per atom. Opposed spins can themselves lower the symmetry and reach such a state, so the difference between the two orders may be off by as much.", "r²SCAN0 began from r²SCAN's result, and ran on a coarser k-mesh. Its energy is corrected to the usual mesh by the change that r²SCAN shows between the two, which in a metal leaves it uncertain by 5 to 20 meV per atom.", "Elemental Ni's magnetic order and energy are in doubt, since its d orbitals have several states. In our tests in HSE06, a ferromagnet of lower symmetry lay 0.05 eV per atom below the cubic one that was compared."], "structure": {"cell": {"a": 2.954}, "sites": [["Mn", "1a", 0, 0, 0], ["Ni", "1b", 0.5, 0.5, 0.5]], "relaxed_in": "r²SCAN0", "starting_structure": "a calculated one from the Open Quantum Materials Database", "before_relaxation": {"space_group": "P4/mmm", "cell": {"a": 2.703, "c": 3.289}, "sites": [["Mn", "1a", 0, 0, 0], ["Ni", "1d", 0.5, 0.5, 0.5]]}}, "values": {"volume_Å3_per_atom": 12.89, "density_g_per_cm3": 7.32, "formation_energy_eV_per_atom": -0.482, "band_gap_eV": 0.0, "magnetic_order": "ferromagnetic", "net_spin_moment_μB_per_formula_unit": 5.0, "largest_atomic_spin_moment_μB": 4.03}, "notes_on_the_results": {"notes": ["Relaxed MnNi: space group Pm-3m, 2 atoms in the primitive cell, 12.89 Å³ per atom, 7.32 g/cm³", "The crystal began in space group P4/mmm with 2 atoms in the primitive cell, and ended within 0.03 Å of this higher symmetry.", "Neighbours: Mn has 8 Ni at 2.56 Å and 6 Mn at 2.95 Å. Ni has 8 Mn at 2.56 Å and 6 Ni at 2.95 Å.", "DFT ends in this structure both from the starting structure and from a learned potential's guess. Those two relaxations were in r²SCAN, from whose result r²SCAN0 went on.", "Formation energy: −0.482 eV per atom, from antiferromagnetic δ-Mn (space group Im-3m, not its usual form) and fcc Ni (space group Fm-3m, antiferromagnetic in the lowest state that our search found in r²SCAN0, unlike the real metal).", "Magnetism: ferromagnetic, with a net moment of 5.00 μB per formula unit (μ₀M = 2.261 T). The moments within atomic spheres, whose radii are about 0.4 of each atom's shortest bond and so grow with it, are Mn 4.03, Ni 1.17 μB. r²SCAN searched the magnetic orders from 11 collinear starts, and its best with opposed spins was then relaxed in r²SCAN0 too. In r²SCAN0 that lies 355 meV per Mn or Ni atom above parallel spins, give or take 20 on these k-meshes. In r²SCAN itself, the best order with opposed spins lies 138 meV per Mn or Ni atom above parallel spins.", "r²SCAN had relaxed the crystal to 12.46 Å³ per atom.", "The first relaxation, in r²SCAN, raised the symmetry, so r²SCAN0 was also started from the starting structure. That start ended within 20 meV per atom of the first, which is too near to rank them on these k-meshes. The first one's result is given.", "Band gap (r²SCAN0): none, so it is a metal."]}, "run_times": {"this_calculation": ["The learned potential PET-OMat, first guess at the structure, which DFT may not use (2 atoms): 12 s on 4 vCPUs (AMD EPYC).", "r²SCAN single point, 32 runs (spin-polarised): from 4 s (2 atoms, 320 k-points) to 28 s (4 atoms, 4,032 k-points) on 4 vCPUs (AMD EPYC), summing to 5.0 min.", "r²SCAN single point (8 atoms, 500 k-points, spin-polarised, light settings): 16 s on 16 vCPUs (Intel Xeon).", "r²SCAN relaxation, 3 runs (2 atoms, spin-polarised): from 6 s (1,296 k-points, 4 steps) to 20 s (3,564 k-points, 10 steps) on 4 vCPUs (AMD EPYC), summing to 37 s.", "r²SCAN relaxation, 7 runs (spin-polarised): from 10 s (4 atoms, 800 k-points, 5 steps) to 71 s (8 atoms, 507 k-points, 11 steps) on 16 vCPUs (Intel Xeon), summing to 2.9 min.", "r²SCAN single point, 2 runs (2 atoms, spin-polarised, light settings): 6 s (1,960 k-points) and 8 s (2,178 k-points) on 4 vCPUs (AMD EPYC).", "r²SCAN0 single point, 8 runs (spin-polarised): from 2.0 min (2 atoms, 2,000 k-points) to 43 min (4 atoms, 1,000 k-points) on 16 vCPUs, summing to 73 min.", "r²SCAN0 relaxation, 6 runs (spin-polarised): from 4.8 min (2 atoms, 13×13×13 k-mesh, 3 steps) to 56 min (4 atoms, 1,000 k-points, 10 steps) on 16 vCPUs, summing to 2.0 h.", "Together these used 52 vCPU-hours."]}}